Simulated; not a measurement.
{"formula": "Zn3Ta14S24", "space_group": "P1", "property": "orbital make-up of the electronic states", "method": {"name": "r²SCAN, with Löwdin's projections of the states", "program": "our DFT code", "known_error": "In our tests on 61 crystals, our DFT code and VASP agreed within 0.05 eV on a centre and 1 point on a share nine times in ten, but another choice of orbitals often changes a share by 10 to 60% of itself, and typically moves a centre by 0.1 eV, or by 0.3 for an early metal's d and 0.7 for a metal's p."}, "notes": ["Our DFT code projects the states on free atoms' orbitals, made orthogonal by Löwdin's method, and our own script averages over energy, so counts and shares are approximate.", "A shell's centre is the mean energy of the middle 80% of its filled states, over all its element's atoms, and its marks are the means around their 10% and 90% points. Its count includes its share of the bonds, so a formally empty shell has one too.", "In our tests against measurement (in arXiv:1505.05245 and arXiv:2007.11150), r²SCAN put the d states of Zn and Cd 1.6 to 3.2 eV too high.", "Energies are from the Fermi level, and states are counted down to −17 eV. A shell may have gaps between its marks, so its centre is a mean and needn't be a level. Weight in a distant band can pull a mark far out, and the centre too.", "Densities of states are of both spins, and are converged to about 5%, except beside narrow peaks and in dips. Those at the Fermi level are averaged over about 0.1 eV, so beside a steep edge they take in its tail.", "The rest of the states lies in shells that aren't named, such as most elements' outer s, or in no orbital, as between the atoms. Most metals' empty p shells aren't projected on, so their neighbours' counts and shares take in part of that weight.", "These states are calculated without spin–orbit coupling, which would split Ta 5d."], "caution": "The crystal's structure or ground state is in some doubt; see the notes after the results.", "structure": {"cell": {"a": 6.67, "b": 8.801, "c": 13.108, "alpha": 92.09, "beta": 97.8, "gamma": 101.48}, "sites": [["Zn", "1a", 0, 0, 0], ["Zn", "1a", 0.1808, 0.6464, 0.0014], ["Zn", "1a", 0.5901, 0.4174, 0.933], ["Ta", "1a", 0.0283, 0.3955, 0.715], ["Ta", "1a", 0.0736, 0.0046, 0.2247], ["Ta", "1a", 0.2016, 0.064, 0.7119], ["Ta", "1a", 0.2342, 0.6767, 0.2298], ["Ta", "1a", 0.3631, 0.7298, 0.7074], ["Ta", "1a", 0.396, 0.34, 0.2249], ["Ta", "1a", 0.52, 0.4019, 0.7114], ["Ta", "1a", 0.5627, 0.0075, 0.2218], ["Ta", "1a", 0.6564, 0.0593, 0.4698], ["Ta", "1a", 0.6913, 0.0632, 0.7145], ["Ta", "1a", 0.7365, 0.678, 0.2277], ["Ta", "1a", 0.8528, 0.724, 0.7087], ["Ta", "1a", 0.8974, 0.3422, 0.2227], ["Ta", "1a", 0.9387, 0.3454, 0.4691], ["S", "1a", 0.0419, 0.6004, 0.5884], ["S", "1a", 0.0492, 0.799, 0.347], ["S", "1a", 0.1189, 0.6334, 0.8292], ["S", "1a", 0.1406, 0.4363, 0.1037], ["S", "1a", 0.2078, 0.4617, 0.3486], ["S", "1a", 0.212, 0.2709, 0.591], ["S", "1a", 0.2761, 0.2923, 0.8367], ["S", "1a", 0.317, 0.1119, 0.1], ["S", "1a", 0.3813, 0.1334, 0.346], ["S", "1a", 0.3858, 0.9435, 0.5867], ["S", "1a", 0.4508, 0.9606, 0.8321], ["S", "1a", 0.483, 0.7747, 0.1037], ["S", "1a", 0.5435, 0.6053, 0.5878], ["S", "1a", 0.5509, 0.8034, 0.349], ["S", "1a", 0.6172, 0.6398, 0.8346], ["S", "1a", 0.6407, 0.4435, 0.1063], ["S", "1a", 0.7053, 0.2799, 0.595], ["S", "1a", 0.7079, 0.4637, 0.3459], ["S", "1a", 0.7879, 0.2958, 0.8365], ["S", "1a", 0.8036, 0.1101, 0.1015], ["S", "1a", 0.885, 0.9415, 0.5921], ["S", "1a", 0.8869, 0.1257, 0.3419], ["S", "1a", 0.9517, 0.9611, 0.8288], ["S", "1a", 0.9703, 0.7687, 0.1005]], "relaxed_in": "r²SCAN", "starting_structure": "a guess, made by putting other elements into another crystal's structure, and relaxing or resizing it with learned potentials"}, "values": {"filled_shells": {"Zn 3d": {"electrons_per_atom": 10.0, "centre_eV": -8.73, "lower_mark_eV": -9.0, "upper_mark_eV": -7.7}, "Ta 5d": {"electrons_per_atom": 4.0, "centre_eV": -3.8, "lower_mark_eV": null, "upper_mark_eV": -0.9}, "S 3p": {"electrons_per_atom": 4.5, "centre_eV": -4.91, "lower_mark_eV": -7.4, "upper_mark_eV": -2.9}}, "states_at_the_fermi_level_per_eV_per_atom": 0.046, "mean_states_per_eV_per_atom_in_ranges_from_the_fermi_level": {"−1.5 to 0 eV": 0.33, "−0.3 to 0 eV": 0.037, "0 to 0.3 eV": 0.16, "0 to 1.5 eV": 0.26}, "shares_at_the_fermi_level_percent": {"Ta 5d": 75, "S 3p": 14, "the rest": 11}, "states_at_the_fermi_level_per_eV_per_atom_of_its_element": {"Zn 3d": 0.001, "Ta 5d": 0.1, "S 3p": 0.011}}, "ground_state": {"method": "r²SCAN", "program": "our DFT code", "energy_above_hull_meV_per_atom": 3, "magnetic_order": "none"}, "notes_on_the_results": {"notes": ["Part of Ta 5d lies far down, among the s bands, which pull its lower mark down to −10.3 eV, so that isn't given as a value.", "Within 1.5 eV of the Fermi level the density of states, per eV and atom and averaged over about 0.1 eV, is highest (0.62) at −1.45 eV. It stays above half of that from −1.83 to −0.68 eV, which reaches beyond those 1.5 eV. Within 1.5 eV of the Fermi level it is lowest (0.021) at +0.40 eV.", "The remaining notes are on the crystal's structure and ground state.", "The ground state's bands, in r²SCAN, touch or overlap only slightly, and that functional can close a real gap."]}, "run_times": {"this_property": ["Our DFT code, r²SCAN single point with density of states (41 atoms, 72 k-points, 400-point k-mesh for the density of states): 21 min on 16 vCPUs (AMD EPYC)."]}}